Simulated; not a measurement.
{"formula": "NaPbCu2Cl6", "space_group": "P1", "property": "relaxed structure and formation energy", "method": {"name": "r²SCAN+U+rVV10 (U = 3 eV on Cu)", "program": "dft", "known_error": "On oxides, oxysalts and halides of mono- and divalent Cu in our tests, each left out of the fit of its elements' energies, it missed measured formation enthalpies by 0.02 eV per atom on average. Its competing phases and elements may have used any of our builds. Put on one zero, their energies agreed within 0.13 meV per atom in nine of ten, but about one magnetic run in fifty ended in another state."}, "notes": ["A learned potential took the relaxation's first steps, and DFT finished it. No distortion of lower symmetry was looked for, except any that an order of spins or orbitals brings, so the crystal may be unstable against one.", "The values with spin–orbit coupling rest on a further run, with no atom moved and the spins started along c. All the others leave it out. In our tests on four compounds of Pb, formation energies lay 0.12 eV per atom below measured enthalpies on average without the coupling, and 0.03 below with it.", "The hull is built from a list of measured and predicted phases of these elements, in the same method. Most of those were relaxed by a learned potential and then loosely by DFT, which in a few left the potential's cell as it was.", "The energies of the metals with a U, and of O₂, F₂ and Cl₂, each have a shift that is fitted to measured formation enthalpies.", "The states at the Fermi level are averaged over about 0.1 eV.", "A label such as Cu1 counts that element's sites, in the structure's order.", "The formation energy is relative to bcc Na, fcc Pb, Cu's fitted energy and Cl₂'s fitted energy.", "Our list of phases has no other structure of this formula, so none was compared.", "r²SCAN+U+rVV10 can choose the wrong magnetic order, or give one to a crystal that really has none."], "caution": "Some of these results are doubtful; see the notes after them.", "values": {"formation_energy_eV_per_atom": -1.164, "energy_above_hull_meV_per_atom": 41, "band_gap_eV": 0.0, "states_at_fermi_level_per_eV_per_atom": 0.13, "unenhanced_sommerfeld_coefficient_mJ_per_K2_per_mol_of_atoms": 0.31, "density_g_per_cm3": 4.23, "volume_Å3_per_atom": 22.36, "magnetic_order": "ferromagnetic", "kind_of_order_is_decided_in_this_method": false, "net_moment_μB_per_formula_unit": 1.0, "formation_energy_with_spin_orbit_eV_per_atom": -1.132, "band_gap_with_spin_orbit_eV": 0.0, "states_at_fermi_level_with_spin_orbit_per_eV_per_atom": 0.13, "dimensions_of_bonding": 3, "is_polar": true, "nearest_neighbours_Å": {"Cu–Cl": 2.31, "Na–Cl": 2.77, "Pb–Cl": 2.89}, "neighbours": {"Na": "6 Cl at 2.77 to 2.96 Å", "Pb": "6 Cl at 2.89 to 2.93 Å", "Cu1 and Cu2": "6 Cl at 2.31 to 2.84 Å [CuCl₆ octahedron, uneven bonds, angles 85 to 96°]", "Cl1, Cl3 and Cl6": "2 Cu at 2.33 to 2.60 Å, 1 Na at 2.81 to 2.96 Å and 1 Pb at 2.90 to 2.93 Å", "Cl2, Cl4 and Cl5": "2 Cu (1 at 2.31 to 2.34 and 1 at 2.68 to 2.84 Å), 1 Na at 2.77 to 2.84 Å and 1 Pb at 2.89 to 2.90 Å"}, "shortest_distances_of_other_pairs_Å": {"Na–Cu": 3.55, "Pb–Cu": 3.6}, "lowest_mixture_of_other_formulas": [{"formula": "PbCl2", "space_group": "Pnma", "share_of_atoms": 0.3, "formation_energy_eV_per_atom": -1.389, "structure_is_from": "the Materials Project"}, {"formula": "CuCl2", "space_group": "C2/m", "share_of_atoms": 0.3, "formation_energy_eV_per_atom": -0.754, "structure_is_from": "the Materials Project"}, {"formula": "NaCl", "space_group": "Fm-3m", "share_of_atoms": 0.2, "formation_energy_eV_per_atom": -2.091, "structure_is_from": "the Materials Project"}, {"formula": "CuCl", "space_group": "F-43m", "share_of_atoms": 0.2, "formation_energy_eV_per_atom": -0.718, "structure_is_from": "the Materials Project"}], "energy_above_that_mixture_meV_per_atom": 41}, "structure": {"cell": {"a": 6.798, "b": 6.637, "c": 6.8, "alpha": 60.68, "beta": 62.94, "gamma": 60.62}, "sites": [["Na", "1a", 0, 0, 0], ["Pb", "1a", 0.4991, 0.5051, 0.4997], ["Cu", "1a", 0.1983, 0.2151, 0.3762], ["Cu", "1a", 0.713, 0.7199, 0.8672], ["Cl", "1a", 0.0585, 0.8885, 0.6138], ["Cl", "1a", 0.3299, 0.5448, 0.1576], ["Cl", "1a", 0.4487, 0.0375, 0.6369], ["Cl", "1a", 0.5704, 0.9436, 0.1128], ["Cl", "1a", 0.8515, 0.4666, 0.6576], ["Cl", "1a", 0.9372, 0.3666, 0.1404]], "relaxed_in": "r²SCAN+U+rVV10 (U = 3 eV on Cu)", "before_relaxation": {"source": "a calculated one from the Alexandria database", "space_group": "P1", "cell": {"a": 6.769, "b": 6.793, "c": 7.855, "alpha": 65, "beta": 65.36, "gamma": 61.2}, "sites": [["Na", "1a", 0, 0, 0], ["Pb", "1a", 0.499, 0.4943, 0.5002], ["Cu", "1a", 0.2619, 0.241, 0.248], ["Cu", "1a", 0.745, 0.76, 0.7522], ["Cl", "1a", 0.0768, 0.7073, 0.781], ["Cl", "1a", 0.2048, 0.5761, 0.2717], ["Cl", "1a", 0.416, 0.0571, 0.7115], ["Cl", "1a", 0.5662, 0.919, 0.2058], ["Cl", "1a", 0.7336, 0.4263, 0.7701], ["Cl", "1a", 0.9314, 0.2144, 0.2743]]}}, "notes_on_the_results": {"notes": ["The crystal's relaxation moved far from the starting structure.", "Through its 6 Cl, Na shares a face with 1 Cu, edges with 3 Cu, and corners with 6 Pb and 3 Cu. Through its 6 Cl, Pb shares a face with 1 Cu, edges with 3 Cu, and corners with 6 Na and 3 Cu. Through its 6 Cl, Cu1 shares a face with 1 Na, edges with 3 Pb, and corners with 3 Na and 6 Cu (Cu–Cl–Cu 148 to 156°). Through its 6 Cl, Cu2 shares a face with 1 Pb, edges with 3 Na, and corners with 3 Pb and 6 Cu (Cu–Cl–Cu 148 to 156°).", "The magnetic order is undecided, since the lowest states are too close to rank with confidence.", "Occupations of the d shells' natural orbitals, out of 1 for each spin, with U = 3 eV on Cu: Cu2, majority 1.00 × 3, 0.99 × 2 and minority 1.00 × 3, 0.98, 0.70; Cu1, majority 1.00 × 3, 0.99 × 2 and minority 1.00 × 3, 0.98, 0.73.", "The electrons with a U may settle in several states, and this is the lowest that a search found in this cell.", "It has no gap, as the valence and conduction bands overlap, by at least 0.26 eV.", "With spin–orbit coupling it has no gap, as the valence and conduction bands, of both spins together, overlap by at least 0.25 eV. Without it there is none, as they overlap by at least 0.26 eV. The two overlaps come from different k-points, so a change in them needn't all be the coupling's.", "The crystal comes out as a metal with its U, which suits insulators: a U favours moments, and an order of charges or orbitals that would open a gap can be missed."]}, "run_times": {"relaxation_and_ground_state": ["The learned potential PET-MAD, first guess at the structure, which DFT may not use (10 atoms): 14 s on 4 vCPUs (AMD EPYC).", "r²SCAN+U+rVV10 single point, 36 runs: from 5 s (10 atoms, 5×5×5 k-mesh, light settings) to 2.8 min (20 atoms, 224 k-points, spin-polarised) on 16 vCPUs, summing to 18 min.", "r²SCAN+U+rVV10 single point, 2 runs (10 atoms, 3×3×3 k-mesh, spin-polarised, light settings): 22 to 26 s each on 4 vCPUs (Intel Xeon).", "r²SCAN+U+rVV10 search for the lowest filling of the orbitals, 2 runs (10 atoms, spin-polarised, light settings): 79 s (3×3×3 k-mesh) and 3.7 min (12 k-points) on 4 vCPUs (Intel Xeon).", "r²SCAN+U+rVV10 relaxation, 3 runs (spin-polarised): from 23 s (10 atoms, 210 k-points, 4 steps) to 10 min (20 atoms, 224 k-points, 9 steps) on 16 vCPUs, summing to 13 min.", "r²SCAN+U+rVV10 single point with band energies, 4 runs (10 atoms, 448 k-points, spin-polarised): from 60 s (bands at 30 k-points) to 2.0 min (bands at 504 k-points) on 16 vCPUs (Intel Xeon), summing to 5.6 min.", "r²SCAN+U+rVV10 single point with density of states (10 atoms, 108 k-points, 864-point k-mesh for the density of states, spin-polarised): 48 s on 16 vCPUs (Intel Xeon).", "r²SCAN+U+rVV10+SOC single point with density of states (10 atoms, 108 k-points, 864-point k-mesh for the density of states): 2.9 min on 16 vCPUs (Intel Xeon).", "r²SCAN+U+rVV10+SOC single point with band energies (10 atoms, 108 k-points, bands at 15 k-points): 64 s on 16 vCPUs (Intel Xeon).", "Together these used 11 vCPU-hours."]}}